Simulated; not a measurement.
{"formula": "ZnGa2O4", "space_group": "Imma", "property": "a calculation that gave no result", "of": {"calculation": "a search for hops in a learned potential", "settings": {"ion": "O", "by": "interstitial"}}, "method": {"name": "a search for hops in a learned potential, for the crystal as relaxed in r²SCAN", "program": "UPET 0.3.1, and the DFT code"}, "notes": ["The remaining notes are on the crystal's structure and ground state.", "The gap of an oxide of Zn, Cd, In or tetravalent Sn in r²SCAN is often half the real one."], "structure": {"cell": {"a": 5.811, "b": 5.934, "c": 8.328}, "sites": [["Zn", "4c", 0.25, 0.25, 0.25], ["Ga", "4a", 0, 0, 0], ["Ga", "4e", 0, 0.25, 0.6347], ["O", "8h", 0, 0.005, 0.2354], ["O", "8i", 0.2352, 0.25, 0.9979]], "relaxed_in": "r²SCAN", "starting_structure": "a guess, made by putting other elements into another crystal's structure, and relaxing or resizing it with learned potentials"}, "ground_state": {"method": "r²SCAN", "program": "dft", "energy_above_hull_meV_per_atom": 57, "magnetic_order": "none"}, "notes_on_the_results": {"notes": ["No barrier is given for interstitial O, since the learned potential PET-MAD lets the extra O bond to another, as a neutral atom would and an ion wouldn't, so it may have missed the ion's own hops. So DFT had no sound path to calculate. The search ran in the learned potential PET-MAD, in a supercell of 56 atoms that repeats every 8.3 Å, with the crystal's lattice held. The interstitial and its saddles were then relaxed again in a cell of 224 atoms (14.3 Å), whose energies are given. The potential has no notion of charge. The interstitial can rest in several forms. Form A is at (0.27, 0.14, 0.04), with 1 Ga at 1.92 Å, 1 Zn at 2.00 Å and 1 O at 1.43 Å. Form B, which is 0.01 eV higher, is at (0.38, 0.25, 0.03), with 1 Ga at 1.84 Å, 1 Zn at 2.10 Å and 1 O at 1.42 Å. Form C, which is 0.32 eV higher, is at (0.08, 0.01, 0.69), with 1 Ga at 1.83 Å, 1 Zn at 2.02 Å and 1 O at 1.43 Å. Form D, which is 0.40 eV higher, is at (0.00, 0.09, 0.32), with 2 Zn at 1.97 Å and 1 O at 1.45 Å. Energies are counted from the interstitial's lowest form. The interstitial's lowest hops are one from form A to form A, in which 2 atoms move together, by 0.77 and 0.77 Å, with its saddle at 0.10 eV; one from form A to form B, in which 2 atoms move together, by 0.88 and 0.77 Å, at 0.50 eV; one from form C to form C, in which 2 atoms move together, by 0.79 and 0.79 Å, at 0.82 eV; one from form C to form D, in which 2 atoms move, but not in step, by 2.98 and 0.79 Å, at 0.82 eV; one from form A to form C, in which 2 atoms move together, by 3.05 and 0.77 Å, at 0.83 eV. Of 40 candidate hops, 21 were followed to a saddle. The search dropped 1 of the 40 beforehand, for lying over about 5 eV halfway or for sliding to another resting place. As the potential relaxes them, without DFT, the hops that it followed to a saddle cross the crystal along a at 0.82 eV. That figure doesn't count as a value. Every barrier, place, length and energy here, but the perfect crystal's, comes from structures that the learned potential relaxed and DFT didn't. In the supercell the potential has 0.79 eV for the saddle that limits its own easiest path, and on the same structures, with no atom moved, a second potential, PET-OMat, has 0.68 eV.", "The remaining notes are on the crystal's structure and ground state.", "The crystal lies 57 meV per atom above another structure of this formula, one from the Materials Project in space group Fd-3m."]}, "run_times": {"this_calculation": ["The learned potential PET-MAD, relaxations and nudged elastic bands for an interstitial's hops, then single points of the smaller cell in PET-OMat (57 atoms, at least 21 paths, minima and saddles relaxed again with 225 atoms): 4.2 h on 16 vCPUs (AMD EPYC)."]}}